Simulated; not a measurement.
{"material": "amorphous Ti₄₃Nb₃₆Ta₂₁ oxide", "nominal_atomic_percent": {"Nb": 10.96, "O": 69.56, "Ta": 6.39, "Ti": 13.09}, "how_its_cells_were_made": "The learned potential PET-MAD-S 1.6 cooled 6 melts of about 101 atoms (starting temperature 3200 to 3800 K) at 69 to 84 K/ps, with its pressure corrected to DFT's, to 45% of their starting temperature, and then to 300 K in a few ps. VASP, in r²SCAN+rVV10 without spin, then relaxed each glass's atoms and volume at 0 K. Springs kept the hot anions from pairing. So fast a quench leaves more disorder than a real glass has, and the composition may really crystallise or unmix.", "cells": 6, "density": {"method": "The volume that VASP's r²SCAN+rVV10 gave after the learned potential's quench.", "known_error": "It was 4% from the measured density (root mean square) in 45 oxide glasses and dense films.", "g_per_cm3": 5.07}, "thermal_conductivity": {"method": "Calculated by the harmonic theory of Allen and Feldman, in r²SCAN+rVV10 without spin, by our plane-wave PAW DFT code. That relaxed each cell's atoms again at its volume, to 0.003 eV/Å, and found its force constants by perturbation theory, at 500 eV and Γ. They were interpolated to 4×4×4 wavevectors, with the long-ranged forces of the Born charges. A mode's diffusivity sums its couplings to the others by the heat flux, and we gave that sum's delta function a Gaussian's standard deviation of 1.1 to 1.2 meV, which is four spacings of the lower half of the modes. The modes have Bose–Einstein statistics, and the structure is frozen at every temperature. Anharmonicity, the long free paths of sound waves, any electrons' heat and a film's interfaces are left out.", "known_error": "It usually reads low, and it failed its check on films. For about 55 bulk oxide glasses at room temperature, it gave a median 0.8 of the measured value, and 0.65 to 1.1 for eight in ten. About a quarter of those were measured as diffusivities, which we multiplied by our own heat capacities. For 19 oxide and nitride films the median was 0.8 too, but that range was 0.5 to 1.6, and it predicted the changes between one laboratory's films no better than assuming none. In–Zn and In–Ga–Zn oxides read 0.45 to 0.75, and no oxide of Hf or Zr could be checked. Other temperatures are nearly unchecked, and the cold values can be much lower still, as Si₃N₄'s was at 100 K.", "numerical_tests": "In tests on three to fourteen oxide cells each, other k-points, a higher cutoff or HSE06 moved the value at 300 K by under 2%. Twice the atoms moved Al₂O₃'s by 2%, and SiO₂'s by −1 ± 8%. VASP's force constants, with our own sum, agreed within 3% in two cells.", "at_300_k_w_per_m_k": 0.879, "its_standard_error_over_the_cells": 0.02, "by_cell_at_300_k_w_per_m_k": {"1": 0.86, "2": 0.832, "3": 0.966, "4": 0.849, "5": 0.895, "6": 0.874}, "thermal_diffusivity_at_300_k_mm2_per_s": 0.371, "by_temperature_w_per_m_k": {"100 K": 0.419, "150 K": 0.593, "200 K": 0.72, "250 K": 0.812, "300 K": 0.879, "400 K": 0.967, "500 K": 1.02, "600 K": 1.05}}, "minimum_thermal_conductivity": {"method": "Cahill and Pohl's formula, for comparison, with the speeds of sound from Voigt's averages of VASP's r²SCAN+rVV10 elastic constants. For those a learned potential proposed how the ions follow a strain.", "known_error": "For about 75 oxides and nitrides, the value at 300 K was a median 1.0 times the measured one, and 0.7 to 1.6 for eight in ten. Such cells' Young's moduli average about a fifth under the measured ones, so the speeds are probably a tenth low.", "longitudinal_and_transverse_speeds_km_per_s": [5.16, 2.81], "at_300_k_w_per_m_k": 0.97, "at_high_temperature_w_per_m_k": 1.1}, "thermodynamics": {"method": "Our harmonic sums over the same r²SCAN+rVV10 modes of our DFT code, at constant volume.", "known_error": "They weren't checked against measurements. They leave out anharmonicity, expansion, the glass transition and the configurational entropy.", "heat_capacity_j_per_g_k": {"100 K": 0.184, "150 K": 0.284, "200 K": 0.363, "250 K": 0.423, "300 K": 0.467, "400 K": 0.525, "500 K": 0.559, "600 K": 0.58}, "vibrational_entropy_at_300_k_j_per_k_and_mole_of_atoms": 18.6, "zero_point_energy_mev_per_atom": 73.0}, "vibrations": {"method": "Our sums over the same harmonic r²SCAN+rVV10 modes and Allen–Feldman diffusivities of our DFT code, with the cells pooled. A participation ratio is 1 where all atoms share a mode's energy equally.", "known_error": "They weren't checked against measurements. In four cells of various glasses, VASP's wavenumbers agreed within about 5 cm⁻¹ (root mean square). So small a cell describes the lowest band poorly, and overstates a localised mode's participation ratio.", "columns": ["per cent of the modes", "their mean diffusivity in mm²/s", "per cent of the conductivity at 300 K", "their mean participation ratio at Γ", "per cent of the infrared intensity at Γ, by the Born charges of every cell"], "by_wavenumber_per_cm": {"0 to 100": [7.5, 0.62, 17.0, 0.25, 0.9], "100 to 200": [16.6, 0.43, 25.1, 0.41, 5.5], "200 to 300": [17.9, 0.379, 22.1, 0.44, 14.4], "300 to 400": [14.8, 0.31, 13.5, 0.42, 16.1], "400 to 500": [13.2, 0.268, 9.0, 0.35, 16.7], "500 to 600": [10.0, 0.257, 5.5, 0.29, 19.5], "600 to 700": [8.6, 0.258, 3.9, 0.27, 16.8], "700 to 800": [3.5, 0.289, 1.4, 0.22, 4.0], "800 to 900": [4.4, 0.378, 1.8, 0.23, 4.5], "900 to 1000": [3.2, 0.26, 0.7, 0.14, 1.7], "1000 to 1100": [0.2, 0.018, 0.0, 0.06, 0.0]}}, "dielectric_response": {"method": "Perturbation theory in r²SCAN+rVV10 by our DFT code, on a shifted 2×2×2 mesh, with the ions' part from the harmonic modes at Γ. One soft mode can dominate that part in a cell, so these are medians over every cell.", "known_error": "These weren't themselves checked against measurements. In 356 oxide cells both constants were a median 2% above those of a method in VASP, whose static constant erred by about 25% against measured oxides. That one was 1.6 to 1.8 times too high for five of nine films with much La or Zr, and only 0.4 to 0.6 of the four highest measured constants, those of Nb₂O₅, SrTa₂O₆, LaLuO₃ and a bismuth borate.", "electronic_dielectric_constant": 4.99, "static_dielectric_constant": 28.4, "mean_born_charges_e": {"Nb": 6.54, "O": -2.6, "Ta": 6.6, "Ti": 5.31}}, "run_times": ["r²SCAN+rVV10 relaxation, perturbation theory with a field and Allen–Feldman sums in our DFT code, 6 runs (98 to 102 atoms): 488 to 734 s each on 16 vCPUs (AMD EPYC)."]}